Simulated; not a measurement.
{"formula": "KNpI6", "space_group": "C2/m", "property": "band gap", "method": {"name": "HSE06, without phonons or spin–orbit coupling", "program": "dft", "known_error": "We have no test on such magnets, and in our tests on four magnetic dioxides of actinides HSE06 missed the measured gap by 0.3 eV on average."}, "notes": ["Whether the gap is direct is judged in the zone of the magnetic cell, which is twice as large as the crystal's primitive cell and folds its bands.", "Spin–orbit coupling, which is left out, splits a partly filled f shell, and may change this gap markedly.", "The remaining notes are on the crystal's structure and ground state.", "A partly filled 5f shell has several states in r²SCAN, and a calculation can end in one that is up to 0.1 eV per atom above the lowest, with another gap and another ranking of the magnetic orders.", "The ground state's moments on neptunium are the spins alone, without the orbital moments that spin–orbit coupling brings. The real moments on neptunium, and their order, may be quite different, or they may vanish.", "r²SCAN puts the filled 5f levels of neptunium too high and the empty ones too low, so the real gap may be much wider than r²SCAN's, as it was by 1.5 to 2 eV in our tests of three dioxides.", "r²SCAN+rVV10 can choose the wrong magnetic order, or give one to a crystal that really has none."], "values": {"band_gap_eV": 0.38, "gap_type": "indirect", "least_direct_gap_eV": 0.57, "band_gap_with_spin_orbit_eV": null}, "structure": {"cell": {"a": 8.399, "b": 12.164, "c": 7.423, "beta": 106.23}, "sites": [["K", "2a", 0, 0, 0], ["Np", "2d", 0, 0.5, 0.5], ["I", "4i", 0.2425, 0, 0.6947], ["I", "8j", 0.1827, 0.3269, 0.7499]], "relaxed_in": "r²SCAN+rVV10", "starting_structure": "a calculated one from the Alexandria database"}, "ground_state": {"method": "r²SCAN+rVV10", "program": "dft", "energy_above_hull_meV_per_atom": 119, "band_gap_eV": 0.3, "band_gap_with_spin_orbit_eV": 0.31, "magnetic_order": "antiferromagnetic"}, "notes_on_the_results": {"notes": ["HSE06 with spin–orbit coupling isn't set up here for magnets. The change that the coupling makes in r²SCAN+rVV10 would leave a gap of 0.39 eV, but what it does to this partly filled shell there needn't hold in HSE06."]}, "run_times": {"this_property": ["HSE06 single point with band energies, 2 runs (16 atoms, 12 k-points, bands at 8 k-points, spin-polarised): 28 to 30 min each on 32 vCPUs (Intel Xeon).", "PBEsol+U single point, 4 runs (16 atoms, 4 k-points, spin-polarised): 32 s to 4.3 min each on 4 vCPUs (Intel Xeon), summing to 7.2 min.", "PBEsol+U search for the lowest filling of the orbitals (16 atoms, 4 k-points, spin-polarised, light settings): 6.8 min on 4 vCPUs (Intel Xeon).", "Together these used 31 vCPU-hours."]}}